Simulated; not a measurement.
{"formula": "Ba4OBr6", "space_group": "P6_3mc", "property": "large polarons", "method": {"name": "r²SCAN+rVV10, by Fröhlich's model and Feynman's solution of it, from the band masses, the Born charges and the vibrations at Γ, with the response to a field in r²SCAN", "program": "dft", "known_error": "In our tests on six simple semiconductors and halides, the electrons' coupling lay within 20% of the value that follows from measurements in five (listed by Devreese, arXiv:cond-mat/0004497) and was half of it in CuCl (whose measured phonon we took from memory), and holes, edges of d or f bands and compounds of Pb, Bi or Po weren't tested."}, "notes": ["Spin–orbit coupling is left out. Where an edge is made of the levels of Br, other than s levels, it can change that carrier's mass severalfold, and the other values change with the mass.", "Masses are in electron masses, at the polar phonons' energy from each band edge, and α is the Fröhlich coupling. The model leaves out short-range forces, which can trap a carrier whatever its α.", "The remaining notes are on the crystal's structure and ground state.", "The gap of a halide in r²SCAN+rVV10 is typically 25 to 35% too narrow, by our tests."], "values": {"electron_frohlich_coupling": 2.58, "electron_polaron_binding_meV": 62, "electron_polaron_mass_m_e": 0.6, "hole_frohlich_coupling": null, "hole_polaron_binding_meV": null, "hole_polaron_mass_m_e": null, "mean_longitudinal_polar_phonon_meV": 23}, "structure": {"cell": {"a": 10.326, "c": 7.861}, "sites": [["Ba", "2b", "1/3", "2/3", 0], ["Ba", "6c", 0.1989, 0.8011, 0.4179], ["O", "2b", "1/3", "2/3", 0.3189], ["Br", "6c", 0.1413, 0.8587, 0.0228], ["Br", "6c", 0.4703, 0.5297, 0.7106]], "relaxed_in": "r²SCAN+rVV10", "starting_structure": "a calculated one from the Materials Project"}, "ground_state": {"method": "r²SCAN+rVV10", "program": "dft", "energy_above_hull_meV_per_atom": 0, "magnetic_order": "none"}, "notes_on_the_results": {"notes": ["ε∞ is 3.31 and ε₀ is 7.84, and 1/ε∞ − 1/ε₀, as a mean over directions, is 0.174. The longitudinal polar modes that screen most lie between 15 and 43 meV.", "Electrons, at Γ: the conductivity mass is 0.36, and α uses ⟨√m⟩² = 0.36. Summed over the polar modes, α is 2.58, and with a mean phonon of 23 meV the length √(ħ/2mω) is 21.4 Å. The polaron is bound by 62.4 meV, and its mass is 0.60. Another valley at M, 0.09 eV further from the gap, is left out.", "Holes, at H: the conductivity mass is 3.4, and α uses ⟨√m⟩² = 3.5, over 2 bands. Summed over the polar modes, α is 8.08, and with a mean phonon of 23 meV the length √(ħ/2mω) is 6.8 Å. The polaron is bound by 229 meV, and its mass is 130. The bands' mixing, which is left out, would make the polaron heavier. The polaron's binding and mass are unsure, since so strongly coupled a carrier may well trap itself and hop, which a large polaron's model doesn't describe. None of these numbers for the holes counts as a value, since in r²SCAN+rVV10 another valley at M, or a flat stretch of the band, lies within 0.05 eV of their edge, and the model leaves that out."]}, "run_times": {"this_property": ["r²SCAN+rVV10 finite-difference Γ-point phonons with their ground state (22 atoms, 3×3×3 k-mesh): 1.7 min on 16 vCPUs (AMD EPYC).", "r²SCAN DFPT permittivity and Born charges with their ground state (22 atoms, 3×3×3 k-mesh, further k-points of its own for the field's response): 23 s on 16 vCPUs (AMD EPYC).", "r²SCAN+rVV10 single point with band energies, 2 runs (22 atoms, 3×3×3 k-mesh): 31 s (bands at 57 k-points) and 35 s (bands at 42 k-points) on 16 vCPUs (AMD EPYC).", "r²SCAN+rVV10 single point with band energies, 4 runs (22 atoms, 3×3×3 k-mesh): from 23 s (bands at 1 k-point) to 33 s (bands at 5 k-points) on 4 vCPUs (AMD EPYC), summing to 1.9 min.", "Together these used 58 vCPU-minutes."]}}